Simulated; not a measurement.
{"formula": "C10H8AuCl2N3O3", "space_group": "C2/c", "property": "Bader charges", "method": {"name": "r²SCAN+rVV10, with Bader's analysis of the density", "program": "our DFT code", "known_error": "In our tests on over 100 crystals, our DFT code's and VASP's mean charges of an element differed by 0.01 e in the median, and by about 0.3 e at most, in perchlorates, where our DFT code's match a calculation with all the electrons."}, "notes": ["Sites are numbered by element in the order of the structure's list, and are given only where an element's atoms differ by 0.05 e or more.", "A Bader charge is not an oxidation state: in a salt it's usually smaller, and in an alloy it also counts how the atoms share the space.", "Our own script averages the atoms' charges, and gives any maximum of the density on a bond between two like atoms of a non-metal or metalloid to those atoms.", "The values leave out spin–orbit coupling."], "caution": "The crystal's structure or ground state is in some doubt; see the notes after the results.", "values": {"mean_charges_e": {"Au": 1.0, "C": 0.2, "O": -0.58, "N": -0.54, "H": 0.15, "Cl": -0.41}, "charges_of_unlike_sites_e": {"C1": 0.49, "C2": 0.03, "C3": 0.49, "C4": 0.0, "C5": 0.01, "N1": 0.86, "N2": -1.25, "H1": 0.17, "H2": 0.15, "H3": 0.15, "H4": 0.11}, "mean_basin_volumes_Å3": {"Au": 18.6, "C": 9.9, "O": 15.7, "N": 9.1, "H": 5.3, "Cl": 30.0}}, "structure": {"cell": {"a": 6.747, "b": 13.879, "c": 12.63, "beta": 93.29}, "sites": [["Au", "4e", 0, 0.1701, 0.25], ["C", "8f", 0.0549, 0.0302, 0.8012], ["C", "8f", 0.1124, 0.1127, 0.8568], ["C", "8f", 0.203, 0.0675, 0.4353], ["C", "8f", 0.2155, 0.1033, 0.9545], ["C", "8f", 0.2382, 0.4875, 0.0054], ["O", "4e", 0, 0.5222, 0.25], ["O", "8f", 0.0928, 0.3421, 0.8233], ["N", "4e", 0, 0.6122, 0.25], ["N", "8f", 0.1006, 0.058, 0.3423], ["H", "8f", 0.0769, 0.1835, 0.8246], ["H", "8f", 0.1588, 0.4965, 0.9289], ["H", "8f", 0.2352, 0.1405, 0.461], ["H", "8f", 0.2395, 0.3337, -0.0003], ["Cl", "8f", 0.1211, 0.2878, 0.3615]], "relaxed_in": "r²SCAN+rVV10", "starting_structure": "a measured one from the Crystallography Open Database"}, "ground_state": {"method": "r²SCAN+rVV10", "program": "our DFT code", "energy_above_hull_meV_per_atom": 420, "magnetic_order": "none"}, "notes_on_the_results": {"notes": ["The remaining notes are on the crystal's structure and ground state.", "Its volume ends 6% smaller than in the measured structure from which it began. The calculation leaves out thermal and zero-point expansion.", "In our tests on crystals of molecules, so narrow a gap in r²SCAN+rVV10 was typically 25 to 40% narrower than HSE06's."]}, "run_times": {"this_property": ["Our DFT code, r²SCAN+rVV10 single point with Bader charges (54 atoms, 75 k-points): 31 s on 16 vCPUs (Intel Xeon)."]}}